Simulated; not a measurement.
{"formula": "CaV2O6", "space_group": "P-31m", "property": "electric field gradients and quadrupole couplings", "method": {"name": "r²SCAN", "program": "dft", "known_error": "In our tests on 74 crystals, 83 quadrupole couplings of various elements lay typically 10% from the measured ones, and within 25% four times in five, though small ones can be far off."}, "notes": ["The gradients are for atoms at rest. Vzz is the tensor's principal value of largest size. A coupling is the size of eQVzz/h, for the isotope's tabulated quadrupole moment Q (Stone, IAEA, INDC(NDS)-0833, 2021).", "The remaining notes are on the crystal's structure and ground state.", "In our tests on thirteen oxides of pentavalent V, the gap in r²SCAN was from 13% narrower than the measured one to 30% wider, and more often wider."], "values": {"sites": {"Ca": {"Vzz_1e21_V_per_m2": -1.22, "asymmetry": 0.0, "isotope": "43Ca", "quadrupole_coupling_size_MHz": 1.2, "highest_NQR_line_MHz": 0.258}, "V": {"Vzz_1e21_V_per_m2": -0.72, "asymmetry": 0.0, "Vzz_axis": "along c", "isotope": "51V", "quadrupole_coupling_size_MHz": 0.907, "highest_NQR_line_MHz": 0.194}, "O": {"Vzz_1e21_V_per_m2": 0.81, "asymmetry": 0.24, "isotope": "17O", "quadrupole_coupling_size_MHz": 0.5, "highest_NQR_line_MHz": 0.148}}}, "structure": {"cell": {"a": 4.924, "c": 5.025}, "sites": [["Ca", "1a", 0, 0, 0], ["V", "2d", "1/3", "2/3", 0.5], ["O", "6k", 0.3786, 0, 0.2923]], "relaxed_in": "r²SCAN", "starting_structure": "a calculated one from the Open Quantum Materials Database"}, "ground_state": {"method": "r²SCAN", "program": "dft", "energy_above_hull_meV_per_atom": 88, "magnetic_order": "none"}, "notes_on_the_results": {"notes": ["By Löwdin's projections, V's d orbitals hold 3.13 electrons, and dxy + dx²−y² − (dxz + dyz)/2 − dz² is +0.02, with z along the axis of Vzz. These counts move charge from anions to cations, so they compare only between sites with like neighbours, and to about 0.03 electron. A positive imbalance makes Vzz more positive, but uneven p orbitals, which aren't counted, often outweigh it.", "The remaining notes are on the crystal's structure and ground state.", "The crystal lies 88 meV per atom above another structure of this formula, one from the Materials Project in space group C2/m."]}, "run_times": {"this_property": ["r²SCAN single point with electric field gradients (9 atoms, 8×8×8 k-mesh): 9 s on 4 vCPUs (AMD EPYC).", "r²SCAN single point (9 atoms, 8×8×8 k-mesh): 10 s on 4 vCPUs (AMD EPYC).", "Together these used 76 vCPU-seconds."]}}